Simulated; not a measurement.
{"material": "amorphous SiO₂/largely crystalline HfO₂ with an oxide layer of 75% Nb and 25% Te", "family": "dipole layers between amorphous silica and largely crystalline hafnia", "design": {"dopant": "Te", "codopant": "Nb", "share": 75}, "added_cations_1e14_per_cm2": {"Nb": 5.44, "Te": 1.81}, "method": "Learned potentials made this structure. NEP89 quenched the two films, and PET-MAD relaxed them, and then, with every mass set to 25 u, melted the middle of the stack at 5000 K, held it at 3200 K for 4.5 ps, cooled it to 1400 K in 9 ps and then to 100 K, and relaxed it. r²SCAN at 500 eV (PAW, Γ point, dipole correction) then relaxed it for up to 12 steps, towards 0.12 eV/Å. Atoms tagged 0 stayed where the potentials put them, and those tagged 2 moved as one body. The undoped stacks' and crystalline oxides' values were calculated beforehand in the DFT code, with the same PAW files. A threshold shift is the vacuum step of a blank, which is the same stack with a layer of HfO₂, less this stack's.", "check_against_measurements": "This method missed its check: for six elements, differences between mean shifts were 0.32 V off, where 0.25 was allowed and predicting no change gives 0.44. That supports a large change's direction, and not its size. The other quantities are unchecked. No measured shift was compared for Nb. No measured shift was compared for Te.", "limits": "There is no silicon channel, gate metal or fixed charge, and the layer was put at the interface by hand. The potentials have no explicit long-range electrostatics. PET-MAD's energies favour large dipoles more than r²SCAN's do, so it probably exaggerates differences between layers. The slab's free faces can set its gap. The melt's height is fixed by an assumed volume for each oxide, which the added thickness mostly repeats.", "note": "This is one small glass. Its step scatters from glass to glass by 0.6 to 1.2 V, depending on the layer, so only the mean of many is a prediction. A state's shares are as the DFT code divides it among the atoms, and another division would give other shares.", "zero_of_the_shifts": "The blank only adds HfO₂ to HfO₂, which should shift nothing, yet its vacuum step lies 0.26 ± 0.05 V from that of the stack with no layer, for an unknown cause. So the zero of these shifts is unsure by about that much, and those from the blank were mostly more negative than the measured ones.", "threshold_shift_of_all_cells_V": {"mean": -0.487, "standard_error": 0.064, "cells": 126, "mean_from_the_stack_with_no_layer": -0.21}, "r2SCAN": {"vacuum_step_hafnia_less_silica_eV": -1.876, "slab_gap_eV": 2.261, "highest_filled_state_shares": {"Si": 0.02, "O": 0.74, "Hf": 0.02, "Nb": 0.01, "Te": 0.21}, "lowest_empty_state_shares": {"Si": 0.0, "O": 0.31, "Hf": 0.04, "Nb": 0.63, "Te": 0.01}, "threshold_shift_V": 0.035, "largest_force_left_eV_per_angstrom": 0.401, "dopants": {"Nb": {"effective_coordination_number": 4.65, "oxygen_bond_angstrom": 1.932, "share_of_its_oxygens_on_Si": 0.19, "share_of_its_oxygens_on_Hf": 0.63}, "Te": {"effective_coordination_number": 3.81, "oxygen_bond_angstrom": 1.986, "share_of_its_oxygens_on_Si": 0.38, "share_of_its_oxygens_on_Hf": 0.5}}, "Si_O_Si_bridges": 42, "oxygens_on_one_Si": 12, "O_O_bonds": 0}, "structure_from_the_learned_potentials": {"cell_angstrom": [10.5, 10.5, 30.0], "elements": "Si O O O O Si Si O O O Si O Si O O Si Si O Si Si O O O O O O O Si O O Si O O O O O O O Si O Si Si O O Si O Si O O O O Si O O O O Si O O O Si O O Si O O Si O O Si Si Si O O O O Hf O O Hf Hf O O O O O Hf O O O O O Hf O O O Hf O O O O O O Hf O O Hf Hf Hf O O O O O Hf O O Hf Hf Hf O O Hf O O Hf O O O O Hf Hf O O Hf O Hf O Hf Hf O Hf Hf O Nb O O Nb O O Te O O O O O O O O Nb O O Nb Te O Nb O Nb O O O", "tags": "111110100100100011010101010011010011110010011010100100100001111001011011112111211211121112121122212211112122121221111112222221212122112222122222111111111111111111111111111", "positions_angstrom": [[7.605, 5.22, 11.907], [9.81, 8.074, 13.442], [1.626, 6.79, 11.815], [8.958, 0.107, 13.282], [8.569, 5.813, 13.093], [1.683, 9.349, 5.947], [9.172, 6.923, 9.571], [3.358, 4.165, 8.542], [4.925, 0.256, 5.704], [8.421, 8.23, 10.095], [9.61, 0.079, 6.131], [5.833, 0.377, 8.171], [10.444, 2.973, 12.763], [0.012, 7.313, 8.823], [5.95, 8.423, 5.375], [5.747, 9.278, 8.441], [7.598, 2.524, 10.023], [0.507, 4.437, 12.408], [7.364, 8.308, 6.219], [4.631, 2.135, 11.049], [2.105, 6.207, 7.79], [10.408, 7.628, 18.035], [8.967, 1.576, 5.953], [8.858, 3.116, 13.151], [4.511, 8.769, 7.496], [5.769, 8.709, 9.948], [7.072, 8.589, 7.802], [4.584, 9.181, 5.902], [8.059, 1.209, 10.918], [0.627, 2.465, 14.113], [1.116, 0.447, 8.252], [9.788, 6.385, 15.408], [8.209, 4.13, 6.643], [3.106, 8.949, 5.224], [8.984, 4.426, 18.781], [4.116, 6.26, 12.482], [6.547, 4.425, 12.92], [0.13, 1.946, 11.517], [8.014, 2.541, 6.875], [8.266, 6.064, 8.544], [10.237, 9.613, 13.468], [0.682, 6.831, 7.418], [0.907, 7.991, 6.34], [0.581, 9.807, 12.112], [7.005, 8.18, 10.874], [1.533, 2.036, 8.237], [7.732, 0.331, 12.247], [8.243, 2.182, 8.447], [1.429, 4.956, 10.008], [2.145, 10.183, 7.259], [6.48, 2.259, 6.467], [1.082, 0.625, 11.312], [10.131, 0.107, 7.688], [10.202, 5.732, 6.762], [6.866, 6.586, 11.293], [7.892, 6.78, 6.05], [8.597, 5.654, 6.994], [3.987, 2.076, 7.277], [8.492, 9.428, 5.811], [9.686, 6.055, 10.843], [0.678, 5.573, 11.296], [3.545, 6.542, 9.978], [7.96, 4.024, 10.745], [5.31, 1.259, 6.908], [0.48, 10.253, 5.253], [3.525, 1.966, 9.884], [3.064, 2.584, 8.475], [1.145, 0.052, 9.803], [7.16, 9.338, 11.995], [2.675, 5.5, 9.11], [3.189, 7.112, 11.465], [8.908, 6.962, 14.191], [7.699, 9.768, 16.834], [6.309, 2.9, 17.812], [1.958, 9.06, 22.963], [5.98, 2.498, 10.162], [6.336, 9.06, 15.435], [5.772, 8.027, 19.951], [8.956, 9.06, 22.961], [5.948, 5.868, 16.865], [7.218, 3.732, 19.453], [3.708, 8.734, 24.775], [0.469, 4.985, 20.988], [3.946, 1.892, 17.969], [0.206, 10.201, 21.111], [1.953, 1.088, 22.761], [7.376, 1.249, 17.318], [8.623, 1.904, 18.787], [2.254, 3.028, 16.381], [5.457, 3.809, 22.961], [5.694, 0.704, 16.048], [8.958, 3.812, 22.964], [9.253, 5.927, 17.264], [0.469, 4.649, 17.278], [3.706, 1.041, 24.715], [0.206, 6.294, 24.726], [3.708, 10.173, 23.245], [1.376, 7.731, 20.343], [7.207, 6.292, 24.721], [1.958, 3.812, 22.96], [1.446, 10.257, 18.882], [7.274, 2.28, 20.827], [3.676, 0.271, 20.98], [5.579, 0.987, 20.624], [0.21, 3.482, 24.774], [7.148, 10.283, 21.202], [5.456, 7.588, 24.351], [0.206, 10.175, 23.246], [7.041, 8.764, 18.602], [7.206, 3.482, 24.776], [0.002, 2.112, 20.455], [0.206, 8.736, 24.774], [8.954, 1.088, 22.764], [2.124, 2.773, 19.45], [0.009, 3.02, 18.597], [8.051, 2.235, 15.656], [3.15, 0.962, 15.327], [8.834, 0.868, 20.629], [5.552, 6.259, 20.673], [8.956, 7.588, 24.352], [8.958, 6.34, 22.767], [3.708, 6.292, 24.723], [5.456, 2.337, 24.351], [5.454, 1.087, 22.765], [0.206, 1.042, 24.718], [1.794, 0.996, 20.559], [7.205, 8.734, 24.776], [8.907, 9.551, 19.376], [5.454, 6.335, 22.768], [3.726, 5.405, 21.143], [8.957, 2.337, 24.35], [1.956, 7.589, 24.355], [4.871, 2.938, 20.227], [5.651, 7.959, 16.949], [0.207, 4.927, 23.252], [5.458, 9.059, 22.959], [3.708, 4.926, 23.25], [7.208, 1.041, 24.722], [1.131, 1.326, 15.565], [7.207, 4.924, 23.249], [1.956, 6.34, 22.77], [1.957, 2.337, 24.347], [7.208, 10.175, 23.248], [3.707, 3.483, 24.775], [4.384, 2.052, 16.143], [7.575, 7.726, 14.737], [5.183, 5.813, 14.982], [0.253, 8.906, 19.301], [6.247, 0.243, 18.829], [0.521, 10.094, 14.792], [2.256, 4.892, 16.222], [0.094, 1.678, 17.183], [5.37, 3.13, 14.796], [4.913, 0.633, 11.746], [2.859, 4.502, 14.354], [2.468, 1.017, 11.99], [7.697, 6.926, 18.152], [5.188, 9.291, 13.873], [2.578, 5.27, 18.916], [3.823, 3.595, 18.862], [7.61, 5.074, 16.349], [3.499, 8.696, 11.547], [7.272, 2.843, 14.127], [3.692, 10.119, 12.868], [4.176, 4.409, 16.954], [1.905, 5.956, 20.588], [6.809, 1.29, 13.238], [4.538, 4.763, 13.528], [5.533, 5.166, 18.908], [7.092, 5.093, 21.036], [4.31, 3.309, 12.134]]}, "structure_after_r2SCAN": {"cell_angstrom": [10.5, 10.5, 30.0], "elements": "Si O O O O Si Si O O O Si O Si O O Si Si O Si Si O O O O O O O Si O O Si O O O O O O O Si O Si Si O O Si O Si O O O O Si O O O O Si O O O Si O O Si O O Si O O Si Si Si O O O O Hf O O Hf Hf O O O O O Hf O O O O O Hf O O O Hf O O O O O O Hf O O Hf Hf Hf O O O O O Hf O O Hf Hf Hf O O Hf O O Hf O O O O Hf Hf O O Hf O Hf O Hf Hf O Hf Hf O Nb O O Nb O O Te O O O O O O O O Nb O O Nb Te O Nb O Nb O O O", "tags": "111110100100100011010101010011010011110010011010100100100001111001011011112111211211121112121122212211112122121221111112222221212122112222122222111111111111111111111111111", "positions_angstrom": [[7.477, 5.033, 11.894], [9.636, 7.81, 13.484], [1.602, 6.548, 11.94], [8.94, -0.094, 13.221], [8.604, 5.486, 12.959], [1.683, 9.349, 5.947], [9.2, 6.864, 9.593], [3.358, 4.165, 8.542], [4.925, 0.256, 5.704], [8.407, 8.125, 10.176], [9.61, 0.079, 6.131], [5.833, 0.377, 8.171], [10.476, 2.713, 12.788], [0.012, 7.313, 8.823], [5.95, 8.423, 5.375], [5.747, 9.278, 8.441], [7.588, 2.423, 10.0], [0.501, 4.161, 12.322], [7.364, 8.308, 6.219], [4.676, 1.958, 10.938], [2.105, 6.207, 7.79], [10.452, 6.68, 17.94], [8.967, 1.576, 5.953], [8.911, 2.878, 13.27], [4.511, 8.769, 7.496], [5.756, 8.616, 9.922], [7.072, 8.589, 7.802], [4.584, 9.181, 5.902], [8.012, 1.092, 10.883], [0.706, 2.22, 14.133], [1.116, 0.447, 8.252], [9.773, 5.862, 15.277], [8.209, 4.13, 6.643], [3.106, 8.949, 5.224], [8.986, 3.595, 18.583], [4.056, 5.911, 12.534], [6.466, 4.238, 12.939], [0.154, 1.646, 11.577], [8.014, 2.541, 6.875], [8.266, 6.064, 8.544], [10.142, 9.317, 13.34], [0.682, 6.831, 7.418], [0.907, 7.991, 6.34], [0.41, 9.448, 11.932], [6.959, 8.064, 10.89], [1.533, 2.036, 8.237], [7.681, 0.236, 12.246], [8.243, 2.182, 8.447], [1.44, 4.881, 9.975], [2.145, 10.183, 7.259], [6.48, 2.259, 6.467], [1.059, 0.302, 11.316], [10.131, 0.107, 7.688], [10.202, 5.732, 6.762], [6.802, 6.46, 11.324], [7.892, 6.78, 6.05], [8.597, 5.654, 6.994], [3.987, 2.076, 7.277], [8.492, 9.428, 5.811], [9.727, 5.94, 10.803], [0.662, 5.379, 11.291], [3.515, 6.49, 10.054], [7.926, 3.891, 10.753], [5.31, 1.259, 6.908], [0.48, 10.253, 5.253], [3.457, 1.91, 9.888], [3.064, 2.584, 8.475], [1.214, -0.058, 9.759], [7.068, 9.238, 12.013], [2.675, 5.5, 9.11], [3.153, 6.897, 11.594], [8.864, 6.557, 14.134], [7.697, 8.956, 16.692], [6.4, 2.068, 17.652], [2.038, 8.032, 22.848], [5.96, 2.448, 10.06], [6.158, 8.341, 15.401], [5.962, 7.074, 19.893], [9.036, 8.032, 22.847], [6.028, 5.123, 16.799], [7.277, 2.786, 19.358], [3.788, 7.706, 24.661], [0.517, 3.977, 20.849], [4.032, 1.116, 17.92], [0.281, 9.218, 20.99], [2.034, 0.059, 22.647], [7.476, 0.427, 17.122], [8.693, 1.053, 18.676], [2.434, 2.431, 16.416], [5.537, 2.78, 22.847], [5.742, 0.009, 15.929], [9.038, 2.784, 22.85], [9.318, 5.117, 17.025], [0.493, 3.884, 17.05], [3.787, 0.013, 24.601], [0.286, 5.265, 24.612], [3.789, 9.144, 23.13], [1.395, 6.764, 20.275], [7.288, 5.264, 24.606], [2.038, 2.783, 22.846], [1.536, 9.292, 18.777], [7.373, 1.317, 20.747], [3.758, -0.686, 20.858], [5.663, 0.059, 20.521], [0.29, 2.454, 24.66], [7.229, 9.313, 21.08], [5.537, 6.559, 24.237], [0.286, 9.146, 23.132], [7.066, 7.924, 18.467], [7.286, 2.454, 24.662], [0.078, 1.15, 20.343], [0.286, 7.707, 24.66], [9.035, 0.06, 22.65], [2.248, 1.892, 19.494], [0.056, 2.238, 18.592], [8.185, 1.506, 15.564], [3.201, 0.422, 15.282], [8.897, -0.076, 20.495], [5.665, 5.314, 20.587], [9.036, 6.56, 24.238], [9.038, 5.311, 22.653], [3.789, 5.263, 24.609], [5.537, 1.308, 24.236], [5.535, 0.059, 22.651], [0.287, 0.013, 24.603], [1.88, 0.039, 20.43], [7.285, 7.705, 24.661], [8.989, 8.65, 19.215], [5.535, 5.307, 22.653], [3.801, 4.393, 20.982], [9.037, 1.308, 24.236], [2.036, 6.561, 24.241], [5.063, 2.043, 20.126], [5.603, 7.229, 16.999], [0.288, 3.898, 23.138], [5.538, 8.03, 22.845], [3.788, 3.897, 23.136], [7.288, 0.012, 24.608], [1.219, 0.891, 15.435], [7.288, 3.896, 23.135], [2.036, 5.311, 22.656], [2.037, 1.308, 24.233], [7.288, 9.146, 23.134], [3.787, 2.454, 24.661], [4.498, 1.464, 16.091], [7.449, 7.063, 14.722], [5.085, 5.34, 15.065], [0.318, 7.97, 19.2], [6.336, -0.618, 18.72], [0.554, 9.738, 14.6], [2.36, 4.302, 16.299], [0.283, 0.977, 17.155], [5.356, 2.647, 14.797], [4.983, 0.401, 11.432], [2.799, 4.072, 14.399], [2.423, 0.582, 12.103], [7.701, 6.048, 17.829], [5.111, 8.57, 13.792], [2.549, 4.378, 18.809], [3.907, 2.753, 18.84], [7.583, 4.188, 15.91], [3.415, 8.486, 11.73], [7.402, 2.666, 14.357], [3.956, 9.977, 12.826], [4.332, 3.676, 16.998], [1.943, 5.002, 20.514], [6.804, 1.223, 13.212], [4.488, 4.379, 13.517], [5.688, 4.293, 18.844], [7.192, 4.126, 20.958], [4.292, 2.984, 12.149]]}, "run_times": ["melt and quench of 2 cells with the learned potential PET-MAD, 64 runs (171 atoms): 3,088 to 7,959 s each on 4 vCPUs (AMD EPYC, Intel Xeon).", "r²SCAN relaxation, 128 runs (171 atoms): 127 to 1,144 s each on 16 vCPUs (AMD EPYC, Intel Xeon).", "HSE06 single point, 4 runs (171 atoms): 452 to 833 s each on 16 vCPUs (AMD EPYC, Intel Xeon)."]}